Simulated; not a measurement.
{"title": "On fluorinated monoclinic HfO₂(-111), with 18.3 F per nm², SiHCl(CH₃)₂ hands one H to one Hf atom, and leaves with one of the surface's halogen atoms", "sort": "barrier of a ligand exchange", "process": "A model of a step in thermal atomic layer etching. Materials and reagents are varied systematically, so this pair needn't be a known or workable etch.", "equation": "F* + SiHCl(CH₃)₂ → H* + SiFCl(CH₃)₂", "notation": "A star marks what is bound to the surface. Each gas is the one written molecule, though some would condense or form dimers, as those of Al and Ga do strongly.", "surface": "fluorinated monoclinic HfO₂(-111), with 18.3 F per nm². The reacting atom is one of the top Hf atoms, chosen for its bonds to F. It starts with 5 F and 3 O as neighbours, of which 1 F is terminal. Only paths that hand the ligand to that atom were searched.", "series": [{"series": "On fluorides and fluorinated surfaces, SiHCl(CH₃)₂ hands one H to a metal atom, and leaves with one of the surface's halogen atoms", "what_changes": "the surface", "here": "fluorinated monoclinic HfO₂(-111), with 18.3 F per nm²"}, {"series": "On fluorinated monoclinic HfO₂(-111), with 18.3 F per nm², a reagent hands one H to one Hf atom, and leaves with one of the surface's halogen atoms", "what_changes": "the reagent", "here": "SiHCl(CH₃)₂"}], "method": {"slab": "The slab was cut from the bulk crystal, with 3 trilayers, of which the lowest is held. Some of the top layer's O were each exchanged for two F, at places that were sought with the learned potential PET-MAD and ranked in r²SCAN+rVV10. That layer is an oxyfluoride, with about a quarter of the F below the surface. Its back has the same ending, which is held too. For this record DFT relaxed all but the 48 held atoms of the slab's 132 (Hf₃₆O₄₈F₄₈), in a periodic cell of 11.87 by 12.09 Å at 114° (1.31 nm²) that is 27.5 Å high.", "dft": "Plane-wave PAW DFT, with a cutoff of 570 eV (around which the plane waves fade out), the Γ point alone, Gaussian smearing of 0.02 eV and a dipole correction. Each gas is one molecule in a box, at the same cutoff. Structures were converged on r²SCAN+rVV10's own forces, to 0.03 eV/Å unless a doubt says otherwise, by our optimiser, in which a learned potential only chooses the next point. Each energy is then a single point with a search for lower electronic states, magnetic ones included. The values in HSE06-D3(BJ), rev-vdW-DF2, RPBE and ωB97M-V are such single points on r²SCAN+rVV10's structures, and not those methods' own minima or saddles. RPBE has no dispersion term, so can put a state that dispersion binds, as it does a large adsorbed molecule, far too high.", "search": "Paths were searched with the potential PET-MAD (PET-MAD-S 1.6, learned from r²SCAN without spin), with D3(BJ) added. From 15 choices of reacting atoms it relaxed 224 poses with the bonds half made, tried to climb from 37 of them to saddles, and drove the bonds from 20 other starts, and found 25 paths, repeats included. The choices were of these sorts: Si goes to a terminal F of the same Hf atom; Si goes to a terminal F that isn't bonded to that Hf atom; Si goes to a bridging F of the same Hf atom; Si goes to a bridging F that isn't bonded to that Hf atom. 3 of the lowest paths were then tried in DFT. The record gives one that runs downhill from the gas if there is one, and otherwise the lowest, preferring those without side reactions. Each saddle has a negative curvature in DFT, and was followed down on both sides. A lower path, or another reaction altogether, may exist. Any barrier between the gas and the path's start wasn't searched for in DFT. Where a path's products lie above its saddle, it was ranked mostly by their energy in the potential. The potential also searched for deeper bound states, from about 30 starts in which the ligand had already passed. In r²SCAN+rVV10, none had a rise to the products over 0.1 eV above the path's largest.", "zero_point_terms": "They are harmonic, from the vibrations of 13 atoms at and around the reacting bonds, with all the others held.", "warnings": "The optimiser's points go through the program's interface for dynamics, which can warn of a trajectory's energy whenever the search jumps to an unrelated structure. A real change of electronic state at a given structure shows against its single point, and is then listed as a doubt."}, "known_errors": ["This sort missed our check against the temperatures at which chlorosilanes begin to exchange Cl for F on fluoride powders, which tests only an order. Over 14 cases, the path's highest point over the free reagent in r²SCAN+rVV10 put 16 of 22 like pairs (73%) in the measured order, where the mark was 75% and chance gives 50%. No other reagent or sort of surface was tested. Si(CH₃)₄, which doesn't react, lay above SiCl₄ on 5 of the 5 fluorides that have both values, where the mark was 5 of 6. No single step's measured barrier was found.", "A search with twice the effort and another seed led DFT to a highest saddle or a product over 0.1 eV lower in 8 of 28 repeated cases (by up to 1.19 eV), and to another sort of outcome in 3. On bare oxides alone, it found a lower one in 4 of 7. A finer k-mesh changed 14 cases' energies by 0.003 eV on average (0.4% of their mean size), and by at most 0.01.", "Molecules and crystals passed our check of the changes between like cases, against measured or tabulated enthalpies, which include the vibrations that these energies lack. r²SCAN+rVV10's mean errors, with their shares of the enthalpies' mean size, were 0.17 eV (5%) for 19 sublimations of halides, 0.10 eV (9%) for 13 gaseous dimers and adducts, 0.31 eV (33%) for 9 gas reactions that each exchange two to four F for Cl (half of it from InF₃ alone) and 0.33 eV (35%) for 4 reactions that form gaseous acetylacetonates. In the first two groups its values mostly lie above the enthalpies. On r²SCAN+rVV10's structures the four shares were 4, 8, 50 and 52% in HSE06-D3(BJ); 11, 10, 39 and 46% in rev-vdW-DF2; 43, 42, 41 and 53% in RPBE; 4, 5, 35 and 24% in ωB97M-V.", "Energies are electronic ones, extrapolated to no smearing, with no zero-point, thermal or entropy terms and no spin–orbit coupling. They hold for this slab and coverage, and the slab's size wasn't varied for this case."], "doubts": ["Some of these results are doubtful; see the notes after them."], "reacting_bonds": {"site_and_mechanism": "Si goes to a terminal F of the same Hf atom", "bonds_to_form": ["H134–Hf112", "Si133–F131"], "bonds_to_break": ["Si133–H134"], "bonds_free_to_break_or_stay": ["F131–Hf112"]}, "outcome": "One saddle was found on the path. The step's largest rise is from the path's start to the products apart.", "values": [{"quantity": "barrier", "definition": "The energy of the saddle less that of the path's start.", "eV": {"r²SCAN+rVV10": 1.13, "HSE06-D3(BJ)": 1.12, "rev-vdW-DF2": 1.09, "RPBE": 1.01, "ωB97M-V": 1.19}, "agreement": "The slab's 4 methods with dispersion span 0.10 eV, or 9% of r²SCAN+rVV10's value.", "zero_point_term_to_add_eV": {"r²SCAN+rVV10": 0.01}}, {"quantity": "saddle's energy from the gas", "definition": "The energy of the saddle less that of the reactants apart. It's negative where the saddle lies below the gas's level.", "eV": {"r²SCAN+rVV10": 0.48, "HSE06-D3(BJ)": 0.36, "rev-vdW-DF2": 0.6, "RPBE": 1.46, "ωB97M-V": 0.52}, "agreement": "The slab's 4 methods with dispersion agree on the sign, and span 0.24 eV, or 50% of r²SCAN+rVV10's value. RPBE, without dispersion, has the same sign as r²SCAN+rVV10.", "zero_point_term_to_add_eV": {"r²SCAN+rVV10": 0.06}}, {"quantity": "reverse barrier", "definition": "The energy of the saddle less that of the path's end.", "eV": {"r²SCAN+rVV10": 0.24, "HSE06-D3(BJ)": 0.24, "rev-vdW-DF2": 0.23, "RPBE": 0.28, "ωB97M-V": 0.33}, "agreement": "The slab's 4 methods with dispersion span 0.10 eV, or 42% of r²SCAN+rVV10's value.", "zero_point_term_to_add_eV": {"r²SCAN+rVV10": 0.0}}, {"quantity": "largest rise", "definition": "Each method's own largest rise from one state to a later one, between the reactants and the products, among the states that it calculated. In r²SCAN+rVV10 it's from the path's start to the products apart.", "eV": {"r²SCAN+rVV10": 1.44, "HSE06-D3(BJ)": 1.48, "rev-vdW-DF2": 1.28, "RPBE": 1.46, "ωB97M-V": 1.38}, "agreement": "The slab's 4 methods with dispersion span 0.20 eV, or 14% of r²SCAN+rVV10's value.", "zero_point_term_to_add_eV": {"r²SCAN+rVV10": -0.05}}, {"quantity": "adsorption energy", "definition": "The energy of the path's start less that of the reactants apart. It's negative where the gas binds, before it reacts. Only places near the reacting sites were searched.", "eV": {"r²SCAN+rVV10": -0.65, "HSE06-D3(BJ)": -0.75, "rev-vdW-DF2": -0.49, "RPBE": 0.45, "ωB97M-V": -0.67}, "agreement": "The slab's 4 methods with dispersion agree on the sign, and span 0.26 eV, or 40% of r²SCAN+rVV10's value. RPBE, without dispersion, has the opposite sign to r²SCAN+rVV10.", "zero_point_term_to_add_eV": {"r²SCAN+rVV10": 0.04}}, {"quantity": "reaction energy", "definition": "The energy of the products apart less that of the reactants apart. It's negative where the step releases energy. The surface after was relaxed from this path's end, and may not be in its lowest form.", "eV": {"r²SCAN+rVV10": 0.79, "HSE06-D3(BJ)": 0.73, "rev-vdW-DF2": 0.78, "RPBE": 0.76, "ωB97M-V": 0.71}, "agreement": "The slab's 4 methods with dispersion agree on the sign, and span 0.08 eV, or 10% of r²SCAN+rVV10's value. RPBE, without dispersion, has the same sign as r²SCAN+rVV10.", "zero_point_term_to_add_eV": {"r²SCAN+rVV10": -0.01}}, {"quantity": "reaction energy before anything leaves", "definition": "The energy of the path's end less that of the reactants apart.", "eV": {"r²SCAN+rVV10": 0.24, "HSE06-D3(BJ)": 0.12, "rev-vdW-DF2": 0.37, "RPBE": 1.18, "ωB97M-V": 0.19}, "agreement": "The slab's 4 methods with dispersion agree on the sign, and span 0.25 eV, or 104% of r²SCAN+rVV10's value. RPBE, without dispersion, has the same sign as r²SCAN+rVV10.", "zero_point_term_to_add_eV": {"r²SCAN+rVV10": 0.05}}, {"quantity": "desorption energy of what leaves", "definition": "The energy of the products apart less that of the path's end. It includes the surface's relaxation afterwards, and no barrier to it was searched for.", "eV": {"r²SCAN+rVV10": 0.55, "HSE06-D3(BJ)": 0.6, "rev-vdW-DF2": 0.41, "RPBE": -0.42, "ωB97M-V": 0.52}, "agreement": "The slab's 4 methods with dispersion agree on the sign, and span 0.19 eV, or 35% of r²SCAN+rVV10's value. RPBE, without dispersion, has the opposite sign to r²SCAN+rVV10.", "zero_point_term_to_add_eV": {"r²SCAN+rVV10": -0.06}}, {"quantity": "reaction energy once the surface has settled", "definition": "The same equation's energy, with the surface after in the lowest form that a separate search found for the ligand on that atom. It was relaxed by DFT, at a cutoff of 570 eV throughout, and no path to it was calculated. This record's doubts don't cover that form.", "eV": {"r²SCAN+rVV10": 0.44, "rev-vdW-DF2": 0.29, "RPBE": 0.01, "HSE06-D3(BJ)": 0.24, "ωB97M-V": 0.45}, "agreement": "The slab's 4 methods with dispersion agree on the sign, and span 0.21 eV, or 48% of r²SCAN+rVV10's value."}], "rate_constants": {"about": "log₁₀ of rates in s⁻¹ over one saddle at one site, by harmonic transition-state theory. Each takes its method's energies, and r²SCAN+rVV10's quantum vibrations of the atoms that the zero-point terms cover, with those under 50 cm⁻¹ raised to that. The spread is that of the methods with dispersion. It isn't the whole error, since tunnelling, other paths, anharmonic motion and the other atoms' entropy are left out. None is given where a barrier is too low for the theory, or from a molecule that the method binds by under 3kT. They haven't been checked against measurements, and aren't rates of growth or etching.", "tables": [{"of": "From the gas over the saddle. It's for a free site and an ideal gas at 1 Torr, and holds while adsorbed molecules mostly desorb again. None is given where they would mostly fill the site. The products lie above this saddle, so the whole step can be far slower.", "rates": [{"celsius": 150, "log10_per_second": {"r²SCAN+rVV10": -7.3, "HSE06-D3(BJ)": -5.8, "rev-vdW-DF2": -8.6, "RPBE": -18.9, "ωB97M-V": -7.7}, "spread_in_decades": 2.8}, {"celsius": 250, "log10_per_second": {"r²SCAN+rVV10": -6.0, "HSE06-D3(BJ)": -4.8, "rev-vdW-DF2": -7.1, "RPBE": -15.4, "ωB97M-V": -6.3}, "spread_in_decades": 2.3}, {"celsius": 350, "log10_per_second": {"r²SCAN+rVV10": -5.1, "HSE06-D3(BJ)": -4.1, "rev-vdW-DF2": -6.0, "RPBE": -13.0, "ωB97M-V": -5.4}, "spread_in_decades": 1.9}]}, {"of": "From the path's start over the saddle. The molecule can desorb instead, so this doesn't rank gases by how readily they react. The products lie above this saddle, so the whole step can be far slower.", "rates": [{"celsius": 150, "log10_per_second": {"r²SCAN+rVV10": -1.9, "HSE06-D3(BJ)": -1.8, "rev-vdW-DF2": -1.5, "RPBE": null, "ωB97M-V": -2.6}, "spread_in_decades": 1.1}, {"celsius": 250, "log10_per_second": {"r²SCAN+rVV10": 0.6, "HSE06-D3(BJ)": 0.8, "rev-vdW-DF2": 1.0, "RPBE": null, "ωB97M-V": 0.1}, "spread_in_decades": 0.9}, {"celsius": 350, "log10_per_second": {"r²SCAN+rVV10": 2.4, "HSE06-D3(BJ)": 2.5, "rev-vdW-DF2": 2.7, "RPBE": null, "ωB97M-V": 1.9}, "spread_in_decades": 0.8}]}, {"of": "Backwards from the path's end over the saddle. The molecule can desorb instead, so this doesn't rank gases by how readily they react.", "rates": [{"celsius": 150, "log10_per_second": {"r²SCAN+rVV10": 9.0, "HSE06-D3(BJ)": 9.0, "rev-vdW-DF2": 9.2, "RPBE": null, "ωB97M-V": 8.0}, "spread_in_decades": 1.2}, {"celsius": 250, "log10_per_second": {"r²SCAN+rVV10": 9.5, "HSE06-D3(BJ)": 9.6, "rev-vdW-DF2": 9.7, "RPBE": null, "ωB97M-V": 8.8}, "spread_in_decades": 0.9}, {"celsius": 350, "log10_per_second": {"r²SCAN+rVV10": 9.9, "HSE06-D3(BJ)": 10.0, "rev-vdW-DF2": 10.1, "RPBE": null, "ωB97M-V": 9.3}, "spread_in_decades": 0.8}]}]}, "states": {"about": "All of these are r²SCAN+rVV10's, unless a key names another method. An atom's number is its place in the cell, and a bonded neighbour is any atom within about 1.3 times the sum of the covalent radii, which at a saddle can be a mere contact. Energies count from the surface before the step, with any arriving gas far away. An imaginary wavenumber is from DFT's curvature along a direction that the optimiser's model gave, so its size is a lower limit. Stiff vibrations are the harmonic ones above 1300 cm⁻¹, of the atoms around the reacting bonds alone. A slab's gap and edges are those of the whole thin slab at its k-points, surface states and underside included, so they aren't the material's own. Where a molecule has no bound empty level, its LUMO is a state of its box. The dipole is the whole cell's, and is positive where its positive end is on top.", "in_order": [{"state": "the surface before the step", "is": "a minimum", "lengths_Å": {"F131–Hf112": 1.89}, "bonded_neighbours_Å": {"Hf112": "F131 1.89, F102 2.18, F119 2.21, F122 2.32, F116 2.42, O109 2.02, O89 2.15, O86 2.17", "F131": "Hf112 1.89"}, "bader_charges_e": {"Hf112": 2.82, "F131": -0.67}, "gap_eV": {"r²SCAN+rVV10": 5.26, "HSE06-D3(BJ)": 6.45}, "band_edges_from_the_vacuum_eV": {"r²SCAN+rVV10": {"highest_filled": -9.73, "lowest_empty": -4.48}, "HSE06-D3(BJ)": {"highest_filled": -10.62, "lowest_empty": -4.17}}, "dipole_e_Å": 0.02}, {"state": "the arriving gas", "is": "a molecule of SiC₂H₇Cl", "lengths_Å": {"Si133–H134": 1.48}, "bonded_neighbours_Å": {"Si133": "H134 1.48, C136 1.86, C140 1.86, Cl135 2.07", "H134": "Si133 1.48"}, "bader_charges_e": {"Si133": 2.92, "H134": -0.7}, "homo_lumo_gap_eV": {"r²SCAN+rVV10": 7.35, "HSE06-D3(BJ)": 7.63}}, {"state": "the path's start", "is": "a minimum", "energy_eV": -0.65, "lengths_Å": {"H134–Hf112": 3.99, "Si133–F131": 4.46, "Si133–H134": 1.52, "F131–Hf112": 1.89}, "bonded_neighbours_Å": {"Hf112": "F131 1.89, F102 2.17, F119 2.22, F122 2.32, F116 2.39, O109 2.01, O89 2.14, O86 2.16", "F131": "Hf112 1.89", "Si133": "H134 1.52, C136 1.84, C140 1.85, Cl135 2.05", "H134": "Si133 1.52, Hf104 2.22"}, "bader_charges_e": {"Hf112": 2.82, "F131": -0.68, "Si133": 2.92, "H134": -0.7, "sum over the atoms from the gas": 0.11}, "gap_eV": {"r²SCAN+rVV10": 3.93, "HSE06-D3(BJ)": 4.86}, "dipole_e_Å": 0.43, "other_bonds_since_the_reactants": "Hf104–H134 formed"}, {"state": "the saddle", "is": "a saddle", "energy_eV": 0.48, "lengths_Å": {"H134–Hf112": 1.87, "Si133–F131": 1.76, "Si133–H134": 1.89, "F131–Hf112": 2.15}, "angles_deg": {"Si133–H134–Hf112": 117, "F131–Hf112–H134": 63, "H134–Si133–F131": 71, "Hf112–F131–Si133": 109}, "imaginary_wavenumber_per_cm": 58, "bonded_neighbours_Å": {"Hf112": "H134 1.87, O109 2.04, O86 2.22, O89 2.23, F131 2.15, F119 2.16, F102 2.26, F122 2.26, F116 2.38", "F131": "Si133 1.76, Hf112 2.15", "Si133": "F131 1.76, C140 1.85, C136 1.86, H134 1.89, Cl135 2.08", "H134": "Hf112 1.87, Si133 1.89"}, "bader_charges_e": {"Hf112": 2.7, "F131": -0.84, "Si133": 3.0, "H134": -0.51}, "gap_eV": {"r²SCAN+rVV10": 3.33, "HSE06-D3(BJ)": 4.21}, "dipole_e_Å": 0.3, "other_bonds_since_the_reactants": "Hf108–F126 parted"}, {"state": "the path's end", "is": "a minimum", "energy_eV": 0.24, "lengths_Å": {"H134–Hf112": 1.8, "Si133–F131": 1.67, "Si133–H134": 2.96, "F131–Hf112": 2.21}, "bonded_neighbours_Å": {"Hf112": "H134 1.80, O109 2.05, O86 2.23, O89 2.28, F119 2.17, F131 2.21, F122 2.24, F102 2.29, F116 2.41", "F131": "Si133 1.67, Hf112 2.21", "Si133": "F131 1.67, C136 1.83, C140 1.84, Cl135 2.03", "H134": "Hf112 1.80"}, "bader_charges_e": {"Hf112": 2.64, "F131": -0.86, "Si133": 3.05, "H134": -0.44}, "gap_eV": {"r²SCAN+rVV10": 3.33, "HSE06-D3(BJ)": 4.25}, "dipole_e_Å": 0.66, "other_bonds_since_the_reactants": "Hf108–F126 parted"}, {"state": "the surface after the step", "is": "a minimum", "lengths_Å": {"H134–Hf112": 1.81}, "stiff_vibrations_per_cm": [1780], "bonded_neighbours_Å": {"Hf112": "H134 1.81, O109 2.01, O89 2.14, O86 2.16, F102 2.18, F119 2.21, F122 2.30, F116 2.41", "H134": "Hf112 1.81"}, "bader_charges_e": {"Hf112": 2.65, "H134": -0.49}, "gap_eV": {"r²SCAN+rVV10": 3.36, "HSE06-D3(BJ)": 4.31}, "band_edges_from_the_vacuum_eV": {"r²SCAN+rVV10": {"highest_filled": -7.79, "lowest_empty": -4.43}, "HSE06-D3(BJ)": {"highest_filled": -8.41, "lowest_empty": -4.1}}, "dipole_e_Å": 0.06}, {"state": "the leaving gas", "is": "a molecule of SiC₂H₆ClF", "lengths_Å": {"Si133–F131": 1.6}, "bonded_neighbours_Å": {"F131": "Si133 1.60", "Si133": "F131 1.60, C136 1.84, C140 1.84, Cl135 2.06"}, "bader_charges_e": {"F131": -0.87, "Si133": 3.08}, "homo_lumo_gap_eV": {"r²SCAN+rVV10": 7.42, "HSE06-D3(BJ)": 7.71}}]}, "structures": {"about": "Positions in Å of the reacting groups and the atoms that hold them, with the vacuum along +z. The minima and saddles are r²SCAN+rVV10's. The slab is periodic in its plane, so two bonded atoms may be printed a cell apart.", "the path's start": "Hf104 -1.79 -0.39 14.64; Hf112 -1.41 3.33 15.01; F131 -1.13 3.76 16.84; Si133 -2.54 -0.22 18.27; H134 -2.41 -0.11 16.76; Cl135 -4.10 -1.53 18.53; C136 -0.97 -0.93 18.93; H137 -1.05 -1.04 20.01; H138 -0.77 -1.91 18.49; H139 -0.13 -0.27 18.71; C140 -2.96 1.47 18.88; H141 -2.19 2.19 18.60; H142 -3.92 1.81 18.48; H143 -3.03 1.46 19.97", "the saddle": "Hf104 -1.86 -0.39 14.56; Hf112 -1.41 3.31 15.15; F131 -0.84 4.33 16.95; Si133 -1.11 3.27 18.33; H134 -1.63 2.38 16.75; Cl135 -0.14 1.45 18.61; C136 -0.13 4.39 19.44; H137 -0.13 4.01 20.46; H138 0.90 4.47 19.11; H139 -0.56 5.40 19.45; C140 -2.89 3.26 18.82; H141 -3.38 4.18 18.49; H142 -3.45 2.42 18.42; H143 -2.93 3.23 19.91", "the path's end": "Hf104 -1.88 -0.37 14.57; Hf112 -1.40 3.27 15.16; F131 -0.82 4.37 16.98; Si133 -0.72 4.18 18.64; H134 -1.58 2.21 16.60; Cl135 0.48 2.56 18.95; C136 0.10 5.71 19.22; H137 0.26 5.67 20.30; H138 1.07 5.83 18.73; H139 -0.51 6.59 18.99; C140 -2.45 3.87 19.17; H141 -3.09 4.71 18.87; H142 -2.83 2.96 18.71; H143 -2.51 3.77 20.25"}, "notes_on_the_results": {"doubts": ["This path leaves the surface 0.35 eV above its lowest form, so its reaction energy, and any rise to its products, overstate what the exchange has to cost."]}, "run_times": ["search for a molecule's low forms with the learned potential OrbMol-v2, 2 runs (11 atoms): 16 to 19 s each on 8 vCPUs (AMD EPYC).", "search for the step's paths with the learned potential PET-MAD and D3(BJ) (143 atoms): 6,867 s on 16 vCPUs (AMD EPYC).", "r²SCAN+rVV10 relaxation, with the learned potential PET-MAD choosing the steps, 11 runs (132 to 143 atoms): 49 to 493 s each on 16 vCPUs (AMD EPYC, Intel Xeon).", "r²SCAN+rVV10 single point, with a search for lower electronic states, 14 runs (132 to 143 atoms): 105 to 697 s each on 16 vCPUs (AMD EPYC, Intel Xeon, Intel Xeon 6975P-C).", "r²SCAN+rVV10 relaxation of a molecule in the DFT code, with the learned potential PET-MAD choosing the steps, 3 runs (11 atoms): 21 to 40 s each on 8 vCPUs (AMD EPYC).", "r²SCAN+rVV10 single point of a molecule in the DFT code, with a search for lower electronic states, 5 runs (11 atoms): 28 to 43 s each on 8 vCPUs (AMD EPYC).", "r²SCAN+rVV10 search for saddles and their ends in the DFT code, with the learned potential PET-MAD choosing the steps (143 atoms): 7,678 s on 16 vCPUs (Intel Xeon).", "rev-vdW-DF2 single point of a molecule in the DFT code, with a search for lower electronic states, 4 runs (11 atoms): 27 to 55 s each on 8 vCPUs (AMD EPYC, Intel Xeon).", "RPBE single point of a molecule in the DFT code, with a search for lower electronic states, 4 runs (11 atoms): 12 to 27 s each on 8 vCPUs (AMD EPYC, Intel Xeon).", "HSE06-D3(BJ) single point of a molecule in the DFT code, with a search for lower electronic states, 4 runs (11 atoms): 26 to 54 s each on 8 vCPUs (AMD EPYC).", "ωB97M-V single point of a molecule in the DFT code, with a search for lower electronic states, 2 runs (11 atoms): 90 to 178 s each on 8 vCPUs (AMD EPYC, Intel Xeon).", "rev-vdW-DF2 single point, with a search for lower electronic states, 3 runs (132 atoms): 56 to 100 s each on 16 vCPUs (AMD EPYC).", "RPBE single point, with a search for lower electronic states, 3 runs (132 atoms): 46 to 102 s each on 16 vCPUs (AMD EPYC).", "HSE06-D3(BJ) single point, with a search for lower electronic states, 3 runs (132 atoms): 21 to 28 s each on one H200.", "ωB97M-V single point, with a search for lower electronic states, 3 runs (132 atoms): 51 to 54 s each on one H200.", "rev-vdW-DF2 single points on 4 structures in the DFT code, with a search for lower electronic states (143 atoms): 371 s on 16 vCPUs (AMD EPYC).", "RPBE single points on 4 structures in the DFT code, with a search for lower electronic states (143 atoms): 239 s on 16 vCPUs (AMD EPYC).", "HSE06-D3(BJ) single points on 4 structures in the DFT code, with a search for lower electronic states (143 atoms): 3,381 s on 16 vCPUs (Intel Xeon).", "ωB97M-V single points on 4 structures in the DFT code, with a search for lower electronic states (143 atoms): 11,572 s on 16 vCPUs (Intel Xeon).", "r²SCAN+rVV10 force constants by finite differences in the DFT code, 5 runs (132 to 143 atoms): 172 to 2,196 s each on 16 vCPUs (AMD EPYC, Intel Xeon).", "r²SCAN+rVV10 force constants by finite differences in the DFT code, 2 runs (11 atoms): 246 to 417 s each on 8 vCPUs (AMD EPYC).", "search for bound states with the learned potential PET-MAD and D3(BJ) (143 atoms): 405 s on 16 vCPUs (Intel Xeon).", "search for low forms with the learned potential PET-MAD and D3(BJ) (132 atoms): 2,671 s on 16 vCPUs (AMD EPYC).", "r²SCAN+rVV10 relaxation of a molecule in the DFT code, with the learned potential OrbMol-v2 choosing the steps, 2 runs (11 atoms): 19 to 21 s each on 16 vCPUs (AMD EPYC).", "a run of the DFT code that needed more memory, 2 runs (11 atoms): 24 to 52 s each on 8 vCPUs (AMD EPYC).", "ωB97M-V single point of a molecule in the DFT code, with a search for lower electronic states (11 atoms): 19 s on one H100.", "ωB97M-V single point of a molecule in the DFT code, with a search for lower electronic states (11 atoms): 19 s on one H200."]}